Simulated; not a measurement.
{"formula": "Li3Mg2NpS6", "space_group": "C2/m", "property": "effective masses", "method": {"name": "r²SCAN without spin–orbit coupling or phonons, as the bare bands' conductivity masses, averaged over each edge's carriers at 300 K", "program": "The DFT code and BoltzTraP2 26.3.1"}, "notes": ["A carrier's mass is the harmonic mean over directions.", "The distance to the next band is the least at one k-point, among the states within 0.1 eV of the edge.", "The moments are held in their order, which a real crystal may have lost at 300 K. Another order, even of nearly the same energy, can halve or double a heavy mass.", "In reality an actinide's 5f bands are much changed by spin–orbit coupling and by correlation, which are left out, so the figures for any edge that is made of them are only a rough guide.", "The remaining notes are on the crystal's structure and ground state.", "A partly filled 5f shell has several states in r²SCAN, and a calculation can end in one that is up to 0.1 eV per atom above the lowest, with another gap and another ranking of the magnetic orders.", "The ground state's moments on neptunium are the spins alone, without the orbital moments that spin–orbit coupling brings. The real moments on neptunium, and their order, may be quite different, or they may vanish.", "r²SCAN puts the filled 5f levels of neptunium too high and the empty ones too low, so the real gap may be much wider than r²SCAN's.", "r²SCAN can choose the wrong magnetic order, or give one to a crystal that really has none."], "caution": "Some of these results are doubtful; see the notes after them.", "values": {"electron_mass_mₑ": 6.5, "electron_masses_by_direction_mₑ": {"at 2° from a": 3.5, "along b": 8.2, "at 2° from the normal to the ab plane": 18}, "electron_density_of_states_mass_mₑ": 7.2, "effective_density_of_conduction_states_at_300_K_per_cm3": 4.9e+20, "distance_to_the_next_conduction_band_of_its_spin_eV": 0.0, "hole_mass_mₑ": 6.7, "hole_masses_by_direction_mₑ": {"along a": 2.9, "along b": 17, "normal to the ab plane": 25}, "hole_density_of_states_mass_mₑ": 6.2, "effective_density_of_valence_states_at_300_K_per_cm3": 3.9e+20, "distance_to_the_next_valence_band_of_its_spin_eV": 0.13}, "structure": {"cell": {"a": 6.436, "b": 11.15, "c": 6.501, "beta": 109.23}, "sites": [["Li", "2a", 0, 0, 0], ["Li", "4g", 0, 0.3352, 0], ["Mg", "4h", 0, 0.167, 0.5], ["Np", "2d", 0, 0.5, 0.5], ["S", "4i", 0.248, 0, 0.7419], ["S", "8j", 0.2471, 0.3337, 0.7439]], "relaxed_in": "r²SCAN", "starting_structure": "a calculated one from the Alexandria database"}, "ground_state": {"method": "r²SCAN", "program": "dft", "energy_above_hull_meV_per_atom": 22, "magnetic_order": "antiferromagnetic"}, "notes_on_the_results": {"notes": ["HSE06 puts a band edge in another valley, so the masses may differ from these.", "The gap of these bands, 0.89 eV, is well under HSE06's, 1.96, so their edges may be other states than the real ones, or have other shapes.", "The magnetic cell is twice as large as the crystal's primitive cell. That folds the bands, so the next band can be the same one, brought from another wavevector."], "on_the_method": {"known_error": "We have no test on magnets or on bands as narrow as its electrons' and holes', whose masses depend strongly on the functional, and whose real carriers often hop as small polarons."}}, "run_times": {"this_property": ["r²SCAN single point with band energies, 5 runs (24 atoms, 96 k-points, spin-polarised): from 36 s (bands at 44 k-points) to 85 s (bands at 320 k-points) on 16 vCPUs (AMD EPYC), summing to 4.8 min.", "BoltzTraP2, band interpolation and Boltzmann transport (24 atoms, 14 bands, 337 irreducible k-points): 6 s on 4 vCPUs (AMD EPYC).", "Together these used 78 vCPU-minutes."]}}